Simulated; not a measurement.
{"formula": "Ba2GaBi3", "space_group": "Pmm2", "property": "Bader charges", "method": {"name": "r²SCAN+rVV10, with Bader's analysis of the density", "program": "our DFT code", "known_error": "In our tests on over 100 crystals, our DFT code's and VASP's mean charges of an element differed by 0.01 e in the median, and by about 0.3 e at most, in perchlorates, where our DFT code's match a calculation with all the electrons."}, "notes": ["Sites are numbered by element in the order of the structure's list, and are given only where an element's atoms differ by 0.05 e or more.", "A Bader charge is not an oxidation state: in a salt it's usually smaller, and in an alloy it also counts how the atoms share the space.", "Our own script averages the atoms' charges, and gives any maximum of the density on a bond between two like atoms of a non-metal or metalloid to those atoms.", "Electrons between the atoms, as in an electride, count as an atom's unless the density has a maximum there.", "The values leave out spin–orbit coupling."], "values": {"mean_charges_e": {"Ba": 1.29, "Ga": -0.34, "Bi": -0.75}, "charges_of_unlike_sites_e": {"Bi1": -0.76, "Bi2": -0.7, "Bi3": -0.78}, "mean_basin_volumes_Å3": {"Ba": 31.1, "Ga": 30.6, "Bi": 43.4}}, "structure": {"cell": {"a": 4.837, "b": 4.977, "c": 9.258}, "sites": [["Ba", "1a", 0, 0, 0], ["Ba", "1b", 0, 0.5, 0.4917], ["Ga", "1c", 0.5, 0, 0.6674], ["Bi", "1c", 0.5, 0, 0.3661], ["Bi", "1d", 0.5, 0.5, 0.1447], ["Bi", "1d", 0.5, 0.5, 0.807]], "relaxed_in": "r²SCAN+rVV10", "starting_structure": "a calculated one from the Alexandria database"}, "ground_state": {"method": "r²SCAN+rVV10", "program": "our DFT code", "energy_above_hull_meV_per_atom": 102, "magnetic_order": "none"}, "run_times": {"this_property": ["Our DFT code, r²SCAN+rVV10 single point with Bader charges (6 atoms, 392 k-points): 23 s on 4 vCPUs (AMD EPYC)."]}}